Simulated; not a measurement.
{"title": "Later ligand exchange, on hydroxylated monoclinic HfO₂(-111), with 2.3 terminal OH and 2.3 bridging OH per nm²: first Hf(OMe)₄ monomer binds at O–H and loses OMe as MeOH; and in this step the grafted group loses OMe as MeOH to another O–H", "sort": "later ligand exchange", "process": "Steps of this sort occur in a precursor's half-cycle of atomic layer deposition. These molecules and this surface are one of many combinations that were calculated for comparison, and need not be a working process.", "equation": "O–H* + O–Hf(OMe)₃* → (O)₂Hf(OMe)₂* + MeOH", "notation": "A star marks what is bound to the surface. The atoms before a grafted atom count the surface's hydrogens that its ligands have taken, and it may be bonded to more. OMe is methoxo.", "surface": "hydroxylated monoclinic HfO₂(-111), with 2.3 terminal OH and 2.3 bridging OH per nm², carrying the product of O–H* + Hf(OMe)₄ → O–Hf(OMe)₃* + MeOH. Its Hf atom is bonded to two O of the face's own", "molecules": ["Hf(OMe)₄, tetramethoxohafnium", "MeOH, methanol"], "series": [{"series": "on several surfaces: first Hf(OMe)₄ monomer binds at X–H and loses OMe as MeOH; and in this step the grafted group loses OMe as MeOH to another X–H", "what_changes": "the surface", "here": "hydroxylated monoclinic HfO₂(-111), with 2.3 terminal OH and 2.3 bridging OH per nm²"}, {"series": "on hydroxylated monoclinic HfO₂(-111), with 2.3 terminal OH and 2.3 bridging OH per nm²: first HfL₄ binds at O–H and loses L as HL; and in this step the grafted group loses L as HL to another O–H", "what_changes": "the ligand L", "here": "OMe"}, {"series": "on hydroxylated monoclinic HfO₂(-111), with 2.3 terminal OH and 2.3 bridging OH per nm²: Hf(OMe)₄ monomer loses one OMe after another, the first as it arrives from the gas", "what_changes": "the number of ligands already lost", "here": 1}], "method": {"slab": "The slab was cut from the bulk crystal, with 3 trilayers, of which the lowest is held. Water was split on it, at places that were sought with the learned potential PET-MAD and ranked in r²SCAN+rVV10. Its back has the same ending, which is held too. The cell has r²SCAN+rVV10's own lattice constants. A terminal OH can lean over to bridge two Hf at almost no change of energy, so an adsorbate can move it. On the like face of ZrO₂ every OH is bridging. For this record DFT relaxed all but the 45 held atoms of the slab's 141 (Hf₃₇C₃H₂₀O₈₁), in a periodic cell of 11.87 by 12.09 Å at 114° (1.31 nm²) that is 27.5 Å high.", "dft": "Plane-wave PAW DFT in our DFT code, with a cutoff of 540 eV (around which the plane waves fade out), the Γ point alone, Gaussian smearing of 0.01 eV and a dipole correction. Each gas is one molecule in a box, at the same cutoff. Structures were converged on r²SCAN+rVV10's own forces, to 0.03 eV/Å unless a doubt says otherwise, by our optimiser, in which a learned potential only chooses the next point. Each energy is then a single point with a search for lower electronic states, magnetic ones included. The values in HSE06-D3(BJ), rev-vdW-DF2, RPBE and ωB97M-V are such single points on r²SCAN+rVV10's structures, and not those methods' own minima or saddles. RPBE has no dispersion term, so can put a state that dispersion binds, as it does a large adsorbed molecule, far too high.", "search": "Paths were searched with the potential PET-MAD (PET-MAD-S 1.6, learned from r²SCAN without spin), with D3(BJ) added. From 24 choices of reacting atoms it relaxed 194 poses with the bonds half made, tried to climb from 34 of them to saddles, and drove the bonds from 20 other starts, and found 22 paths, repeats included. The choices were of these sorts: at an OH bonded to two Hf, with that group's own hydrogen; at an O atom bonded to three Hf, with the proton of a neighbour, an OH bonded to two Hf; with the proton of an OH bonded to two Hf, the Hf keeping the bonds that it has. A second learned potential made 191 further searches for saddles. 5 of the lowest paths were then tried in DFT. The record gives one that runs downhill from the gas if there is one, and otherwise the lowest, preferring those without side reactions. Each saddle has a negative curvature in DFT, and was followed down on both sides. A lower path, or another reaction altogether, may exist.", "zero_point_terms": "They are harmonic, from the vibrations of 14 atoms at and around the reacting bonds, with all the others held. Each is for r²SCAN+rVV10's own states, and needn't suit a method whose value is between others.", "warnings": "The optimiser's points go through the program's interface for dynamics, which can warn of a trajectory's energy whenever the search jumps to an unrelated structure. A real change of electronic state at a given structure shows against its single point, and is then listed as a doubt."}, "known_errors": ["This sort of step missed our check against measurements. Against 4 measured apparent activation energies, of silanes with silica's OH and of water with Al–CH₃, with zero-point terms added, r²SCAN+rVV10 was off by 0.27 eV on average (31% of their mean size), and too low in 2. On the same structures the error was 0.26 eV (30%) in HSE06-D3(BJ), 0.28 eV (33%) in rev-vdW-DF2, 0.48 eV (56%) in RPBE. Of 5 differences over 0.3 eV between those cases, r²SCAN+rVV10 had the right sign in 3, and was off by 0.45 eV (55%) on average. One reference was measured in supercritical CO₂, and one is our slope through two measured rates. No barrier of a metal precursor, or on a nitride, was checked. As a rough test of energies, one molecule's ligand exchanges in r²SCAN+rVV10 released this share of a whole cycle's measured heat, which includes the film's condensation: 72% for Al₂O₃.", "In 97 random steps of this kind, searched with one potential, a second search with twice the tries found a path more than 0.1 eV lower, or one with no barrier, in 16, where barriers averaged 0.9 eV. Three slower ones hadn't ended, and neither search can find a mechanism that wasn't among its routes.", "On our structures, mostly of non-metals, VASP's single points repeated 133 of r²SCAN+rVV10's barriers to 0.008 eV on average (1% of their mean size), and 159 reaction energies to 0.012 eV (1%). A finer k-mesh moved such values by under 0.01 eV on average (under 1%), and by 0.17 eV at most.", "Energies are electronic ones, extrapolated to no smearing, with no zero-point, thermal or entropy terms and no spin–orbit coupling. They hold for this slab and coverage, and the slab's size wasn't varied for this case."], "doubts": ["Some of these results are doubtful; see the notes after them."], "reacting_bonds": {"site_and_mechanism": "with the proton of an OH bonded to two Hf, the Hf keeping the bonds that it has", "bonds_to_form": ["H118–O133"], "bonds_to_break": ["O115–H118"], "bonds_free_to_break_or_stay": ["Hf126–O133"]}, "outcome": "One saddle was found on the path. The path's largest rise is from the surface before the step to the products apart.", "values": [{"quantity": "barrier", "definition": "The energy of the saddle less that of the surface before the step.", "eV": {"r²SCAN+rVV10": 1.83, "HSE06-D3(BJ)": 1.92, "rev-vdW-DF2": 1.76, "RPBE": 2.07, "ωB97M-V": 2.03}, "agreement": "The slab's 4 methods with dispersion span 0.27 eV, or 15% of r²SCAN+rVV10's value.", "zero_point_term_to_add_eV": {"r²SCAN+rVV10": -0.07}}, {"quantity": "reverse barrier", "definition": "The energy of the saddle less that of the path's end.", "eV": {"r²SCAN+rVV10": 0.01, "HSE06-D3(BJ)": 0.01, "rev-vdW-DF2": 0.0, "RPBE": 0.02, "ωB97M-V": 0.03}, "agreement": "The slab's 4 methods with dispersion span 0.03 eV.", "zero_point_term_to_add_eV": {"r²SCAN+rVV10": -0.06}}, {"quantity": "largest rise", "definition": "Each method's own largest rise from one state to a later one, between the reactants and the products, among the states that it calculated. In r²SCAN+rVV10 it's from the surface before the step to the products apart.", "eV": {"r²SCAN+rVV10": 3.51, "HSE06-D3(BJ)": 3.51, "rev-vdW-DF2": 3.27, "RPBE": 2.78, "ωB97M-V": 3.71}, "agreement": "The slab's 4 methods with dispersion span 0.44 eV, or 13% of r²SCAN+rVV10's value.", "zero_point_term_to_add_eV": {"r²SCAN+rVV10": -0.05}}, {"quantity": "reaction energy", "definition": "The energy of the products apart less that of the surface before the step. It's negative where the step releases energy. The surface after was relaxed from this path's end, and may not be in its lowest form.", "eV": {"r²SCAN+rVV10": 3.51, "HSE06-D3(BJ)": 3.51, "rev-vdW-DF2": 3.27, "RPBE": 2.78, "ωB97M-V": 3.71}, "agreement": "The slab's 4 methods with dispersion agree on the sign, and span 0.44 eV, or 13% of r²SCAN+rVV10's value. RPBE, without dispersion, has the same sign as r²SCAN+rVV10.", "zero_point_term_to_add_eV": {"r²SCAN+rVV10": -0.05}}, {"quantity": "reaction energy to the lowest product found", "definition": "The same equation's energy, to the lowest product of a separate search over sites and conformers, which a learned potential proposed and DFT relaxed. No path to that product was calculated. This case's series take this value. Its route or site, before it relaxed: at an OH bonded to two Hf, with that group's own hydrogen. In it Hf107 is bonded to O83, O96, O109, O85, O116 and O114; O115 is bonded to Hf126, Hf108 and Hf92; Hf126 is bonded to O133, O121, O115, O138 and O112.", "eV": {"r²SCAN+rVV10": 2.26, "HSE06-D3(BJ)": 2.25, "rev-vdW-DF2": 2.0, "RPBE": 1.26, "ωB97M-V": 2.26}, "agreement": "The slab's 4 methods with dispersion agree on the sign, and span 0.26 eV, or 12% of r²SCAN+rVV10's value. RPBE, without dispersion, has the same sign as r²SCAN+rVV10."}, {"quantity": "reaction energy before anything leaves", "definition": "The energy of the path's end less that of the surface before the step.", "eV": {"r²SCAN+rVV10": 1.83, "HSE06-D3(BJ)": 1.91, "rev-vdW-DF2": 1.76, "RPBE": 2.05, "ωB97M-V": 2.0}, "agreement": "The slab's 4 methods with dispersion agree on the sign, and span 0.24 eV, or 13% of r²SCAN+rVV10's value. RPBE, without dispersion, has the same sign as r²SCAN+rVV10.", "zero_point_term_to_add_eV": {"r²SCAN+rVV10": -0.01}}, {"quantity": "desorption energy of what leaves", "definition": "The energy of the products apart less that of the path's end. It includes the surface's relaxation afterwards, and no barrier to it was searched for.", "eV": {"r²SCAN+rVV10": 1.68, "HSE06-D3(BJ)": 1.59, "rev-vdW-DF2": 1.51, "RPBE": 0.73, "ωB97M-V": 1.71}, "agreement": "The slab's 4 methods with dispersion agree on the sign, and span 0.20 eV, or 12% of r²SCAN+rVV10's value. RPBE, without dispersion, has the same sign as r²SCAN+rVV10.", "zero_point_term_to_add_eV": {"r²SCAN+rVV10": -0.03}}], "rate_constants": {"about": "log₁₀ of rates in s⁻¹ over one saddle at one site, by harmonic transition-state theory. Each takes its method's energies, and r²SCAN+rVV10's quantum vibrations of the atoms that the zero-point terms cover, with those under 50 cm⁻¹ raised to that. The spread is that of the methods with dispersion. It isn't the whole error, since tunnelling, other paths, anharmonic motion and the other atoms' entropy are left out. None is given where a barrier is too low for the theory, or from a molecule that the method binds by under 3kT. They haven't been checked against measurements, and aren't rates of growth or etching.", "tables": [{"of": "From the surface before the step over the saddle. The products lie above this saddle, so the whole step can be far slower.", "rates": [{"celsius": 100, "log10_per_second": {"r²SCAN+rVV10": -11.7, "HSE06-D3(BJ)": -12.9, "rev-vdW-DF2": -10.7, "RPBE": -14.9, "ωB97M-V": -14.4}, "spread_in_decades": 3.7}, {"celsius": 200, "log10_per_second": {"r²SCAN+rVV10": -6.7, "HSE06-D3(BJ)": -7.7, "rev-vdW-DF2": -5.9, "RPBE": -9.3, "ωB97M-V": -8.8}, "spread_in_decades": 2.9}, {"celsius": 300, "log10_per_second": {"r²SCAN+rVV10": -3.5, "HSE06-D3(BJ)": -4.2, "rev-vdW-DF2": -2.8, "RPBE": -5.6, "ωB97M-V": -5.2}, "spread_in_decades": 2.4}, {"celsius": 400, "log10_per_second": {"r²SCAN+rVV10": -1.2, "HSE06-D3(BJ)": -1.8, "rev-vdW-DF2": -0.6, "RPBE": -3.0, "ωB97M-V": -2.7}, "spread_in_decades": 2.1}]}]}, "states": {"about": "All of these are r²SCAN+rVV10's, unless a key names another method. An atom's number is its place in the cell, and a bonded neighbour is any atom within about 1.3 times the sum of the covalent radii, which at a saddle can be a mere contact. Energies count from the surface before the step, with any arriving gas far away. An imaginary wavenumber is from DFT's curvature along a direction that the optimiser's model gave, so its size is a lower limit. Stiff vibrations are the harmonic ones above 1300 cm⁻¹, of the atoms around the reacting bonds alone. A slab's gap and edges are those of the whole thin slab at its k-points, surface states and underside included, so they aren't the material's own. Where a molecule has no bound empty level, its LUMO is a state of its box. The dipole is the whole cell's, and is positive where its positive end is on top.", "in_order": [{"state": "the surface before the step", "is": "a minimum", "energy_eV": 0.0, "lengths_Å": {"H118–O133": 4.26, "O115–H118": 0.98, "Hf126–O133": 1.93}, "stiff_vibrations_per_cm": [1481, 1491, 1496, 2979, 3037, 3047, 3518], "bonded_neighbours_Å": {"O115": "H118 0.98, Hf108 2.15, Hf92 2.20", "H118": "O115 0.98", "Hf126": "O121 1.92, O133 1.93, O138 2.05, O128 2.06, O109 2.13", "O133": "C132 1.39, Hf126 1.93"}, "bader_charges_e": {"O115": -1.31, "H118": 0.61, "Hf126": 2.64, "O133": -1.26}, "gap_eV": {"r²SCAN+rVV10": 4.86, "HSE06-D3(BJ)": 5.98}, "band_edges_from_the_vacuum_eV": {"r²SCAN+rVV10": {"highest_filled": -6.3, "lowest_empty": -1.44}, "HSE06-D3(BJ)": {"highest_filled": -7.05, "lowest_empty": -1.07}}, "dipole_e_Å": 0.54}, {"state": "the path's start", "is": "a minimum", "energy_eV": 0.0, "lengths_Å": {"H118–O133": 4.27, "O115–H118": 0.98, "Hf126–O133": 1.93}}, {"state": "the saddle", "is": "a saddle", "energy_eV": 1.83, "lengths_Å": {"H118–O133": 1.12, "O115–H118": 1.38, "Hf126–O133": 2.2}, "angles_deg": {"O115–H118–O133": 172, "Hf126–O133–H118": 114}, "imaginary_wavenumber_per_cm": 186, "stiff_vibrations_per_cm": [1316, 1474, 1487, 1508, 1559, 3017, 3087, 3102], "bonded_neighbours_Å": {"O115": "Hf108 2.06, Hf92 2.09", "H118": "O133 1.12", "Hf126": "O121 1.89, O109 1.97, O128 2.05, O138 2.10, O133 2.20, C137 2.79", "O133": "H118 1.12, C132 1.43, Hf126 2.20"}, "bader_charges_e": {"O115": -1.32, "H118": 0.65, "Hf126": 2.58, "O133": -1.23}, "gap_eV": {"r²SCAN+rVV10": 4.1, "HSE06-D3(BJ)": 4.98}, "dipole_e_Å": 0.88}, {"state": "the path's end", "is": "a minimum", "energy_eV": 1.83, "lengths_Å": {"H118–O133": 1.05, "O115–H118": 1.53, "Hf126–O133": 2.23}, "stiff_vibrations_per_cm": [1455, 1478, 1492, 1532, 2190, 3031, 3105, 3117], "bonded_neighbours_Å": {"O115": "Hf108 2.04, Hf92 2.06", "H118": "O133 1.05", "Hf126": "O121 1.89, O109 1.97, O128 2.03, O138 2.09, O133 2.23, C137 2.78", "O133": "H118 1.05, C132 1.43, Hf126 2.23"}, "bader_charges_e": {"O115": -1.32, "H118": 0.65, "Hf126": 2.58, "O133": -1.23}, "gap_eV": {"r²SCAN+rVV10": 4.08, "HSE06-D3(BJ)": 4.94}, "dipole_e_Å": 0.92}, {"state": "the surface after the step", "is": "a minimum", "bonded_neighbours_Å": {"O115": "Hf108 1.97, Hf92 1.97", "Hf126": "O121 1.87, O109 1.91, O128 2.01, O138 2.01, C137 2.73"}, "bader_charges_e": {"O115": -1.25, "Hf126": 2.52}, "gap_eV": {"r²SCAN+rVV10": 4.09, "HSE06-D3(BJ)": 4.82}, "band_edges_from_the_vacuum_eV": {"r²SCAN+rVV10": {"highest_filled": -5.73, "lowest_empty": -1.64}, "HSE06-D3(BJ)": {"highest_filled": -6.4, "lowest_empty": -1.58}}, "dipole_e_Å": 0.85}, {"state": "the leaving gas", "is": "a molecule of CH₄O", "lengths_Å": {"H118–O133": 0.96}, "stiff_vibrations_per_cm": [1376, 1475, 1495, 1508, 2989, 3037, 3113, 3832], "bonded_neighbours_Å": {"H118": "O133 0.96", "O133": "H118 0.96, C132 1.42"}, "bader_charges_e": {"H118": 0.56, "O133": -1.11}, "homo_lumo_gap_eV": {"r²SCAN+rVV10": 6.43, "HSE06-D3(BJ)": 7.07}}]}, "structures": {"about": "Positions in Å of the reacting groups and the atoms that hold them, with the vacuum along +z. The slab is periodic in its plane, so two bonded atoms may be printed a cell apart. The minima and saddles are r²SCAN+rVV10's.", "the path's start": "Hf92 7.74 5.34 14.49; Hf108 5.00 7.16 15.02; O109 10.36 8.92 15.42; O115 6.68 6.39 16.11; H118 7.20 7.12 16.51; O121 8.11 8.85 16.78; Hf126 9.89 8.86 17.50; O128 10.65 10.75 17.23; C132 9.79 8.77 20.82; O133 9.81 8.82 19.43; H134 10.28 9.65 21.25; H135 10.32 7.88 21.19; H136 8.76 8.74 21.19; C137 10.83 5.95 18.10; O138 10.75 7.03 17.15", "the saddle": "Hf92 7.70 5.39 14.55; Hf108 5.08 7.14 15.10; O109 10.28 8.87 15.43; O115 6.74 6.43 16.08; H118 7.57 6.90 17.08; O121 8.08 9.41 16.67; Hf126 9.73 8.75 17.32; O128 10.67 10.56 17.42; C132 8.61 5.94 18.57; O133 8.32 7.15 17.87; H134 9.08 6.18 19.53; H135 9.29 5.32 17.98; H136 7.68 5.40 18.76; C137 12.02 7.33 18.02; O138 10.95 7.06 17.14", "the path's end": "Hf92 7.69 5.40 14.57; Hf108 5.08 7.13 15.10; O109 10.29 8.87 15.43; O115 6.73 6.42 16.08; H118 7.62 6.94 17.19; O121 8.08 9.38 16.69; Hf126 9.75 8.76 17.32; O128 10.68 10.57 17.42; C132 8.63 5.91 18.60; O133 8.33 7.15 17.94; H134 9.08 6.13 19.56; H135 9.32 5.32 17.99; H136 7.71 5.36 18.75; C137 12.03 7.33 18.02; O138 10.95 7.06 17.15"}, "notes_on_the_results": {"doubts": ["This path's product lies 1.2 eV above the lowest that was found in r²SCAN+rVV10, so the rise to it is this path's alone, and the step's may be far lower."]}, "run_times": ["search for the lowest product with the learned potential PET-MAD and D3(BJ), 2 runs (141 to 147 atoms): 538 to 680 s each on 16 vCPUs (AMD EPYC, Intel Xeon).", "first guesses at the step's saddles with the learned potential PET-MAD and D3(BJ), 2 runs (141 to 147 atoms): 523 to 636 s each on 16 vCPUs (AMD EPYC, Intel Xeon).", "relaxations with a learned potential, and not DFT, 2 runs (135 to 141 atoms): 19 to 31 s each on one shared H100.", "checks of the proposed structures with the learned potential PET-MAD and D3(BJ), 3 runs (141 to 147 atoms): 80 to 185 s each on 8 vCPUs (AMD EPYC, Intel Xeon).", "r²SCAN+rVV10 relaxation in our DFT code, with the learned potential PET-MAD choosing the steps, 11 runs (126 to 141 atoms): 44 to 208 s each on 16 vCPUs (AMD EPYC, Intel Xeon).", "r²SCAN+rVV10 single point in our DFT code, with a search for lower electronic states, 16 runs (126 to 141 atoms): 99 to 757 s each on 16 vCPUs (AMD EPYC, Intel Xeon).", "r²SCAN+rVV10 relaxation of a molecule in our DFT code, with the learned potential PET-MAD choosing the steps (21 atoms): 103 s on 16 vCPUs (AMD EPYC).", "r²SCAN+rVV10 single point of a molecule in our DFT code, with a search for lower electronic states (21 atoms): 54 s on 16 vCPUs (AMD EPYC).", "search for the step's paths with the learned potential PET-MAD and D3(BJ) (141 atoms): 4,034 s on 16 vCPUs (Intel Xeon).", "searches for saddles and their ends with a learned potential, and not DFT, 3 runs (141 atoms): 29 to 188 s each on one shared H100.", "turning groups about their bonds, with no energies: 2 s on 4 vCPUs (Intel Xeon).", "r²SCAN+rVV10 search for saddles and their ends in our DFT code, with the learned potential PET-MAD choosing the steps (141 atoms): 12,076 s on 16 vCPUs (Intel Xeon 6975P-C).", "r²SCAN+rVV10 relaxation of a molecule in our DFT code, with the learned potential PET-MAD choosing the steps, 2 runs (6 atoms): 27 to 90 s each on 8 vCPUs (AMD EPYC, Intel Xeon).", "r²SCAN+rVV10 single point of a molecule in our DFT code, with a search for lower electronic states, 2 runs (6 atoms): 22 to 39 s each on 8 vCPUs (AMD EPYC, Intel Xeon).", "rev-vdW-DF2 single point in our DFT code, with a search for lower electronic states, 2 runs (135 to 141 atoms): 76 to 106 s each on 16 vCPUs (AMD EPYC).", "RPBE single point in our DFT code, with a search for lower electronic states, 2 runs (135 to 141 atoms): 60 to 83 s each on 16 vCPUs (AMD EPYC, Intel Xeon).", "HSE06-D3(BJ) single point in our DFT code, with a search for lower electronic states, 2 runs (135 to 141 atoms): 589 to 840 s each on 16 vCPUs (AMD EPYC, Intel Xeon).", "ωB97M-V single point in our DFT code, with a search for lower electronic states, 2 runs (135 to 141 atoms): 2,253 to 6,903 s each on 16 vCPUs (AMD EPYC, Intel Xeon).", "rev-vdW-DF2 single point of a molecule in our DFT code, with a search for lower electronic states (6 atoms): 23 s on 8 vCPUs (Intel Xeon).", "RPBE single point of a molecule in our DFT code, with a search for lower electronic states (6 atoms): 14 s on 8 vCPUs (Intel Xeon).", "HSE06-D3(BJ) single point of a molecule in our DFT code, with a search for lower electronic states (6 atoms): 24 s on 8 vCPUs (Intel Xeon).", "ωB97M-V single point of a molecule in our DFT code, with a search for lower electronic states (6 atoms): 50 s on 8 vCPUs (AMD EPYC).", "rev-vdW-DF2 single points on 3 structures in our DFT code, with a search for lower electronic states (141 atoms): 380 s on 16 vCPUs (AMD EPYC 9755).", "RPBE single points on 3 structures in our DFT code, with a search for lower electronic states (141 atoms): 146 s on 16 vCPUs (AMD EPYC).", "HSE06-D3(BJ) single points on 3 structures in our DFT code, with a search for lower electronic states (141 atoms): 1,589 s on 16 vCPUs (AMD EPYC).", "ωB97M-V single points on 3 structures in our DFT code, with a search for lower electronic states (141 atoms): 5,282 s on 16 vCPUs (AMD EPYC).", "r²SCAN+rVV10 force constants by finite differences in our DFT code, 4 runs (135 to 141 atoms): 525 to 2,160 s each on 16 vCPUs (AMD EPYC, AMD EPYC 9755, Intel Xeon).", "r²SCAN+rVV10 force constants by finite differences in our DFT code (6 atoms): 142 s on 8 vCPUs (Intel Xeon)."]}